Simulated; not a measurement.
{"formula": "NiPd3", "space_group": "I4/mmm", "property": "magnetic ground state among collinear orders", "method": {"name": "r²SCAN", "program": "dft", "known_error": "On metals of V to Ni other than oxides and halides in our tests, it told rightly whether a magnet has a net moment or is an antiferromagnet in 82 of 96, made strong magnets' net moments 14% too large on average, and gave moments to 13 of 22 that have no magnetic order. Its competing phases and elements may have used any of our builds. Put on one zero, their energies agreed within 0.13 meV per atom in nine of ten, but about one magnetic run in fifty ended in another state."}, "notes": ["The moments are spins alone, and a site's is that within a sphere whose radius is about 0.4 of its atom's shortest bond.", "A label such as Pd1 counts that element's sites, in the structure's order.", "Moments that are too large can reverse the polarisation's sign, as they do in iron.", "In our tests r²SCAN made most magnetic metals' net moments too large, a few by over half. A weak moment can be several times too large, and even a large one may not be real."], "caution": "Some of these results are doubtful; see the notes after them.", "values": {"magnetic_order": "ferromagnetic", "kind_of_order_is_decided_in_this_method": true, "net_moment_μB_per_formula_unit": 2.02, "magnetisation_T": 0.42, "site_moments_μB": {"Ni": 1.16, "Pd1": 0.34, "Pd2": [0.35, 0.32], "Pd3": 0.31}, "spin_polarisation_at_fermi_level_percent": -65, "list_of_orders_from_another_structure_or_filling": [{"order": "parallel spins", "energy_meV_per_magnetic_atom": 0}, {"order": "spins opposed in 2/5 of the Ni–Ni pairs at 3.83 Å and 1/4 at 4.68 Å", "energy_meV_per_magnetic_atom": 10.2}, {"order": "spins opposed in 2/5 of the Ni–Ni pairs at 3.83 Å and half at 4.68 Å", "energy_meV_per_magnetic_atom": 24}, {"order": "spins opposed in 4/5 of the Ni–Ni pairs at 3.83 Å and half at 4.68 Å", "energy_meV_per_magnetic_atom": 35}, {"order": "spins opposed in all of the Ni–Ni pairs at 3.83 Å and half at 4.68 Å", "energy_meV_per_magnetic_atom": 41}]}, "structure": {"cell": {"a": 3.832, "c": 15.374}, "sites": [["Ni", "4e", 0, 0, 0.1256], ["Pd", "4c", 0, 0.5, 0], ["Pd", "4d", 0, 0.5, 0.25], ["Pd", "4e", 0, 0, 0.3751]], "relaxed_in": "r²SCAN", "starting_structure": "a calculated one from the Alexandria database"}, "ground_state": {"method": "r²SCAN", "program": "dft", "energy_above_hull_meV_per_atom": 38}, "notes_on_the_results": {"notes": ["By their coarse meshes of k-points, the list's energies can be several meV off.", "The runs in the list of orders had another structure, spin state or filling of the orbitals than the ground state, so their energies don't measure the coupling of its spins.", "The polarisation is averaged over about 0.1 eV, and is negative since it favours the minority spin.", "The crystal lies 38 meV per atom above another structure of this formula, one built by analogy with a form of NiPdPt₂, in space group P4/mmm.", "This is the lowest state found from 11 collinear starts. The list's distances and energies, per Ni, are from rougher runs with fewer k-points, on the structure to which parallel spins first relaxed. With the two compared states relaxed and with the full k-points, the best other state of short period (spins opposed in 2/5 of the pairs at 3.83 Å and half at 4.68 Å) lies 61 meV per Ni higher. An order that turns over less often, as with two layers up and two down, or unevenly, as with one spin in four, lies closer to parallel spins, at +36 meV per Ni with the full k-points, but isn't counted as the best other state. The list leaves out further states, from +36 up.", "Parallel spins gain 43 meV per Ni by a distortion that changes the crystal's symmetry, to which an opposed order led.", "A distortion to a lower symmetry shifts atoms by up to 0.01 Å, which is averaged out in the structure that is given.", "Another order, which lay 24 meV per Ni above parallel spins in the rougher runs, has no final run on this state's structure. So their lead may be smaller."]}}